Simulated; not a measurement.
{"formula": "Y2Sc2BiP", "space_group": "I4mm", "property": "magnetic ground state among collinear orders", "method": {"name": "r²SCAN", "program": "dft", "known_error": "On metals with no moment on V to Ni or in an f shell in our tests, it told rightly whether a magnet has a net moment or is an antiferromagnet in 4 of 7, gave moments to 7 of 18 that have no magnetic order, and made weak magnets' moments several times too large. Its competing phases and elements may have used any of our builds. Put on one zero, their energies agreed within 0.13 meV per atom in nine of ten, but about one magnetic run in fifty ended in another state."}, "notes": ["The moments are spins alone, and a site's is that within a sphere whose radius is about 0.4 of its atom's shortest bond.", "A label such as Y2 counts that element's sites, in the structure's order.", "The values with spin–orbit coupling rest on a further run, with no atom moved and the spins started along c. All the others leave it out.", "r²SCAN can give a metal moments that are too large, or that the real one lacks, and can choose the wrong order."], "caution": "Some of these results are doubtful; see the notes after them.", "values": {"magnetic_order": "antiferromagnetic", "kind_of_order_is_decided_in_this_method": true, "net_moment_μB_per_formula_unit": 0.0, "site_moments_μB": {"Y2": [0.12, -0.12], "Sc": [0.4, -0.4], "Bi": [0.03, -0.03]}, "with_spin_orbit": {"sizes_of_spin_moments_μB": {"Sc": 0.41}}, "without_it_on_the_same_k_points": {"sizes_of_spin_moments_μB": {"Sc": 0.4}}, "list_of_orders": [{"order": "the ground state's order (spins opposed in none of the Sc–Sc pairs at 3.01 Å, none of the other Sc–Sc pairs at 4.25 Å and all of the Sc–Sc pairs at 7.97 Å)", "energy_meV_per_magnetic_atom": -7.9}, {"order": "parallel spins", "energy_meV_per_magnetic_atom": 0}, {"order": "spins opposed in all of the other Sc–Sc pairs at 4.25 Å (0.4 μB on only half of the Sc)", "energy_meV_per_magnetic_atom": 12.8}]}, "structure": {"cell": {"a": 4.239, "c": 16.054}, "sites": [["Y", "2a", 0, 0, 0], ["Y", "2a", 0, 0, 0.3622], ["Sc", "4b", 0, 0.5, 0.1605], ["Bi", "2a", 0, 0, 0.8005], ["P", "2a", 0, 0, 0.5454]], "relaxed_in": "r²SCAN", "starting_structure": "a calculated one from the Open Quantum Materials Database"}, "ground_state": {"method": "r²SCAN", "program": "dft", "energy_above_hull_meV_per_atom": 79}, "notes_on_the_results": {"notes": ["By their coarse meshes of k-points, the list's energies can be several meV off.", "Spins are parallel out to 6.70 Å, and opposed in all of the Sc–Sc pairs at 8.03 Å and in none at 8.48 Å. The spins form alternating (001) layers, 8.0 Å apart.", "This is the lowest state found from nine collinear starts. The list's distances and energies, per Sc, are from rougher runs with fewer k-points, on the structure relaxed from parallel spins. With the two compared states relaxed and with the full k-points, this state lies 11.7 meV per Sc below parallel spins. The list leaves out further states, from +24 up."]}}